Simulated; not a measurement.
{"formula": "Na2In2GeS6", "space_group": "Cc", "property": "relaxed structure and ground state", "method": {"name": "MS2", "program": "VASP 6.6.1", "in_general": "The crystal is relaxed with density functional theory in VASP, a plane-wave PAW code, using MS2, a meta-GGA functional, with spin. DFT starts from a learned potential's guess (PET-MAD or PET-OMat) where that lies near the starting structure, and from the starting structure too where the guess goes far. A few collinear magnetic orders are tried wherever a moment survives, and the relaxation keeps the starting symmetry unless such an order lowers it. All this is at 0 K, for perfectly ordered crystals, without zero-point energy, spin–orbit coupling, a Hubbard U or long-range dispersion forces. VASP gives the energies, forces and stresses, and our own optimiser moves the atoms and the cell, with the stress corrected for the finite cutoff. In our tests, runs on one structure settled in states up to 0.17 eV per atom apart, and volumes were up to 8% too small."}, "structure": {"cell": {"a": 12.129, "b": 7.919, "c": 12.379, "beta": 108.54}, "sites": [["Na", "4a", 0, 0.0732, 0], ["Na", "4a", 0.2219, 0.2896, 0.6783], ["In", "4a", 0.044, 0.4158, 0.3177], ["In", "4a", 0.3628, 0.0565, 0.0145], ["Ge", "4a", 0.2972, 0.2188, 0.2573], ["S", "4a", 0.0249, 0.278, 0.4883], ["S", "4a", 0.2223, -0.0012, 0.8197], ["S", "4a", 0.2221, 0.2362, 0.0711], ["S", "4a", 0.2548, 0.4514, 0.3371], ["S", "4a", 0.4224, 0.1996, 0.6328], ["S", "4a", 0.4889, 0.2219, 0.3076]], "relaxed_in": "MS2", "starting_structure": "a measured one from the Crystallography Open Database", "before_relaxation": {"space_group": "Cc", "cell": {"a": 12.165, "b": 7.821, "c": 12.236, "beta": 108.66}, "sites": [["Na", "4a", 0, 0.0716, 0], ["Na", "4a", 0.2191, 0.316, 0.6571], ["In", "4a", 0.0347, 0.4207, 0.3075], ["In", "4a", 0.3517, 0.0651, 0.0025], ["Ge", "4a", 0.2895, 0.2224, 0.2519], ["S", "4a", 0.0154, 0.2778, 0.4767], ["S", "4a", 0.2127, 0.0024, 0.807], ["S", "4a", 0.2176, 0.2513, 0.0634], ["S", "4a", 0.2451, 0.4546, 0.3344], ["S", "4a", 0.4148, 0.1922, 0.6213], ["S", "4a", 0.4804, 0.2276, 0.3013]]}}, "values": {"volume_Å3_per_atom": 25.62, "density_g_per_cm3": 3.19, "formation_energy_eV_per_atom": -0.826, "band_gap_eV": 2.77, "least_direct_gap_eV": 2.77, "magnetic_order": "none"}, "measured": ["Measured at an unlisted temperature: a = 12.165 Å, b = 7.821 Å, c = 12.236 Å and β = 108.66° (Yohannan and Vidyasagar, Journal of Solid State Chemistry, 2016; COD 1561503). The relaxed volume is 2.2% larger. In the measured cell, the relaxed fractional coordinates put every atom within 0.27 Å of its measured place."], "notes_on_the_results": {"notes": ["Relaxed Na₂In₂GeS₆: space group Cc, 22 atoms in the primitive cell, 25.62 Å³ per atom, 3.19 g/cm³", "Neighbours: Na1 has 5 S at 2.79 to 3.02 Å [distorted NaS₅ trigonal bipyramid]. Na2 has 4 S at 2.76 to 2.89 Å [NaS₄, with angles of 95 to 121°]. In1 and In2 have 4 S at 2.45 to 2.51 Å [InS₄ tetrahedron, angles 93 to 116°]. Ge has 4 S (2 at 2.20, 1 at 2.21 and 1 at 2.23 Å) [GeS₄ tetrahedron, angles 104 to 115°]. S1 and S5 have 2 In at 2.45 to 2.47 Å (100 to 103° apart) and 2 Na at 2.76 to 2.81 Å. S2, S3 and S6 have 1 Ge at 2.20 to 2.21 Å, 1 In at 2.49 to 2.51 Å (Ge–S–In 100 to 104°) and 1 Na at 2.85 to 2.89 Å. S4 has 1 Ge at 2.23 Å, 1 In at 2.51 Å and 2 Na at 2.78 and 3.02 Å. The shortest In–Ge distance is 3.58 Å, Na–Ge 3.62 Å, In–In 3.77 Å and Na–In 3.93 Å.", "DFT ends in this structure both from the starting structure and from a learned potential's guess.", "Formation energy: −0.826 eV per atom, from bcc Na (space group Im-3m), tetragonal In (space group I4/mmm), Ge (space group Fd-3m) and orthorhombic S₈ (space group Fddd).", "Magnetism: no moments survive from a start with parallel spins.", "Band gap (MS2): 2.77 eV, direct, at Γ."]}, "run_times": {"this_calculation": ["The learned potential PET-MAD, first guess at the structure, which DFT may not use (22 atoms): 15 s on 4 vCPUs (AMD EPYC).", "VASP, MS2 single point, 3 runs (22 atoms): from 5.5 min (15 k-points, spin-polarised, light settings) to 7.8 min (48 k-points) on 16 vCPUs (Intel Xeon), summing to 19 min.", "The learned potential PET-OMat, finite-difference Hessian to precondition DFT's relaxation, 2 runs (22 atoms): 9 to 10 s each on 4 vCPUs (AMD EPYC).", "VASP, MS2 relaxation, 2 runs (22 atoms): 11 min (15 k-points, 3 steps) and 19 min (9 k-points, 6 steps) on 16 vCPUs.", "VASP, MS2 single point with band energies (22 atoms, 24 k-points, bands at 55 k-points): 22 min on 16 vCPUs (Intel Xeon).", "Together these used 19 vCPU-hours."]}}